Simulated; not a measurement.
{"reaction": "Ga(NEt2)3 + NH3 → Ga(NH2)(NEt2)2 + HNEt2", "what": "Exchange of NEt2 in tris(diethylamido)gallium with NH3, in the gas", "ligands": {"NEt2": "diethylamido", "NH2": "amido"}, "about": "Each species is calculated as one uncharged molecule in vacuum, in its lowest form found, whatever its form in a real solid, liquid or vapour. Molecules are chosen to fill series, and some have never been made.", "series": ["Exchange of NEt2 in M(NEt2)3 with NH3, in the gas", "Exchange of X in GaX3 with NH3, in the gas", "Exchange of NEt2 in Ga(NEt2)3 with a co-reactant, in the gas"], "method": {"program": "The DFT code, in Gaussian basis sets, with all electrons and scalar relativity (X2C).", "structures": "Shapes, conformers and spins were searched with the learned potential OrbMol-v2. The lowest few of each spin were then relaxed in PBE0-D3(BJ), which also gave the harmonic vibrations. That used x2c-TZVPPall on C and H, and the energies' basis on other atoms.", "energies": "Single points on those structures, each with a search for lower electronic states, in x2c-TZVPPall (quadruple zeta from K on) with added diffuse functions, and with no counterpoise correction. Open shells are unrestricted, and so is a singlet where that lowers it. Each species has the spin that is lowest in ωB97M-V, which is the main method. ωB97M(2) is a double hybrid.", "CCSD(T)": "On restricted Hartree–Fock orbitals, in x2c-TZVPPall, plus MP2's change on going to x2c-QZVPPall with added diffuse functions. Hf to Hg instead have cc-pwCVTZ-PP and cc-pwCVQZ-PP, with core potentials. The valence is correlated, with any shells just under it, and the rest is frozen. It isn't extrapolated to a complete basis.", "thermal_terms": "An ideal gas at 1 bar, of rigid rotors with PBE0-D3(BJ)'s unscaled harmonic vibrations. The entropy of modes under about 100 cm⁻¹ is damped by Grimme's formula. Only one conformer counts, so entropies and free energies of floppy molecules are rough. All the methods share these terms, and the spin–orbit shift.", "charges_and_bond_orders": "Intrinsic charges and spin populations come from the DFT code's own form of intrinsic atomic orbitals, and bond orders are Wiberg–Mayer indices in similar orbitals.", "spin_orbit_coupling": "Only degenerate radicals' first-order lowering is counted, from their PBE0 orbitals, or for a free atom from the DFT code's built-in PBE atom."}, "check_against_measurements": "This reaction counts as unchecked, as the check had too few cases like it. On 30 measured exchange enthalpies (nearly all the mean, per ligand, of replacing all of a centre's halides, methyls or hydrides with HF or water), ωB97M-V is off by a mean of 5 kJ/mol (11%), and passes the marks that were set beforehand.", "check_of_the_search": "Of 139 random reactions that were searched again, with 2.5 times the effort and other random starts, 0 of 263 species and 2 of 32 saddles came out over 4 kJ/mol lower. The largest fall in a barrier was 41 kJ/mol (13%). The reaction enthalpies moved by a mean of 0.1 kJ/mol (0.04%). That leaves out 1 whose repeat hadn't ended.", "products_less_reactants": {"enthalpy_at_298_K_kJ_per_mol": {"ωB97M-V": -3.3, "PBE0-D3(BJ)": -4.8, "r²SCAN-D4": -4.0, "ωB97M(2)": -4.4, "CCSD(T)": -3.9}, "agreement": "The 5 values leave its sign open, as at least one is within 4 kJ/mol of zero. They span 1 kJ/mol.", "its_parts_kJ_per_mol": {"ωB97M-V electronic energy": -4.5, "spin–orbit shift": 0.0, "PBE0-D3(BJ) zero-point energy": 4.2, "heating to 298 K": -3.0}, "PBE0-D3(BJ)_entropy_at_298_K_J_per_mol_K": 47, "ωB97M-V_Gibbs_energy_at_1_bar_kJ_per_mol": {"298 K": -17, "500 K": -29, "700 K": -41}, "D3(BJ)_dispersion's_part_of_PBE0's_value_kJ_per_mol": 21.0}, "barrier": {"path": "One step, in the reactant's spin, in which one molecule of the co-reactant binds to the centre, and passes a hydrogen to the leaving ligand's donor atom. No other mechanism was searched, and one may be faster. Any complex of the two reactants isn't calculated here. Where a Lewis acid meets a base such as NH3 or H2O, the barrier from their complex can be higher by 100 kJ/mol or more.", "search": "It's the lowest found in 48 tries with the learned potential OrbMol-v2, refined in PBE0-D3(BJ). Only the potential's own saddle, which lies close by, was followed downhill to both sides.", "check_against_measurements": "This kind of step is unchecked, as the check had no such case. A check on 9 measured activation energies (of β-hydride elimination from alkyls of B, Al and Ga, and of the decay of SiH4, Si2H6 and GeH4) missed its marks, as only 5 gave a saddle in PBE0. With ωB97M-V added for such saddles, 9 of the same cases give one, and ωB97M-V is off by a mean of 10 kJ/mol (6.3%), and most on Si2H6, whose saddle lies under its products. Its changes between like molecules are 83% off, and too few are clear for a verdict.", "notes": ["The saddle lies below the separate reactants, which first bind to each other.", "In enthalpy the saddle lies below the separate products, so parting those takes more than this barrier."], "from_the_separate_reactants_to_the_saddle_without_tunnelling": {"enthalpy_at_298_K_kJ_per_mol": {"ωB97M-V": -5.4, "PBE0-D3(BJ)": -15.2, "r²SCAN-D4": -16.8, "ωB97M(2)": -3.3}, "agreement": "The 4 values leave its sign open, as at least one is within 4 kJ/mol of zero. They span 13 kJ/mol, or 251% of ωB97M-V's.", "its_parts_kJ_per_mol": {"ωB97M-V electronic energy": 1.1, "spin–orbit shift": 0.0, "PBE0-D3(BJ) zero-point energy": -0.7, "heating to 298 K": -5.8}, "PBE0-D3(BJ)_entropy_at_298_K_J_per_mol_K": -171, "ωB97M-V_Gibbs_energy_at_1_bar_kJ_per_mol": {"298 K": 46, "500 K": 79, "700 K": 112}, "D3(BJ)_dispersion's_part_of_PBE0's_value_kJ_per_mol": -19.6}, "saddle_in_PBE0-D3(BJ)": {"imaginary_wavenumber_cm⁻¹": 1334, "breaking": [{"bond": "N–H", "length_Å": 1.268, "order": 0.47}, {"bond": "Ga–N", "length_Å": 2.02, "order": 0.57}], "forming": [{"bond": "N–H", "length_Å": 1.353, "order": 0.38}, {"bond": "Ga–N", "length_Å": 2.016, "order": 0.54}], "moving_hydrogen's_intrinsic_charge_e": 0.3, "centre's_intrinsic_charge_e": 0.89, "atoms_Å": "Ga 0.000 0.000 0.000; C -2.785 -0.279 -1.397; C -2.850 0.314 -0.005; N -1.587 0.874 0.419; C -1.679 1.622 1.652; C -1.871 0.797 2.921; H -2.466 0.470 -2.124; H -3.763 -0.658 -1.700; H -2.083 -1.117 -1.437; H -3.604 1.116 0.008; H -3.231 -0.460 0.683; H -0.776 2.228 1.769; H -2.511 2.336 1.568; H -1.957 1.444 3.797; H -1.022 0.127 3.080; H -2.774 0.186 2.871; C 0.856 3.289 -0.306; C 1.672 2.479 0.684; N 1.680 1.059 0.369; C 2.714 0.332 1.089; C 2.483 0.234 2.587; H 0.837 4.338 -0.010; H 1.289 3.232 -1.307; H -0.176 2.931 -0.356; H 1.297 2.664 1.699; H 2.709 2.842 0.678; H 2.770 -0.679 0.677; H 3.687 0.807 0.898; H 1.526 -0.250 2.789; H 2.480 1.216 3.062; H 3.267 -0.361 3.059; C 0.359 -3.356 -1.599; C 1.042 -2.667 -0.420; N 0.183 -1.808 0.354; C -0.751 -2.487 1.220; C -0.127 -3.065 2.484; H -0.044 -2.618 -2.296; H -0.472 -3.980 -1.266; H 1.059 -3.997 -2.140; H 1.498 -3.436 0.220; H 1.887 -2.083 -0.801; H -1.531 -1.778 1.513; H -1.276 -3.293 0.686; H -0.876 -3.586 3.086; H 0.664 -3.781 2.250; H 0.312 -2.273 3.093; N 0.798 0.344 -1.819; H 1.598 0.826 -0.962; H 1.087 -0.435 -2.393; H 0.340 1.030 -2.404"}}, "rates": {"method": "Transition-state theory for this one path, with no tunnelling or recrossing, for a free precursor molecule in 100 Pa of the co-reactant. It's capped where the step or its reverse would outrun the collisions of hard spheres 5 Å across. Where the two bind by over about 90 kJ/mol, most of the precursor can be held as their complex, and reacts more slowly than this. It's the forward rate alone, in the high-pressure limit, so a small molecule at a reactor's pressure can be far slower, and a surface far faster. The rates aren't checked against measurements, and an error of 10 kJ/mol changes one 8-fold at 300 °C. The methods share their entropies, whose error can be tenfold too, and isn't in the spread.", "200 °C": {"log10_of_the_rate_per_s": {"ωB97M-V": 1.7, "PBE0-D3(BJ)": 2.8, "r²SCAN-D4": 3.0, "ωB97M(2)": 1.5}, "spread_across_methods_in_powers_of_ten": 1.5, "in_ωB97M-V": {"set_by": "the saddle", "ΔH_kJ_per_mol": -5, "log10_of_the_prefactor_of_exp(−ΔH/RT)_per_s": 1.2}}, "300 °C": {"log10_of_the_rate_per_s": {"ωB97M-V": 1.7, "PBE0-D3(BJ)": 2.6, "r²SCAN-D4": 2.8, "ωB97M(2)": 1.5}, "spread_across_methods_in_powers_of_ten": 1.2, "in_ωB97M-V": {"set_by": "the saddle", "ΔH_kJ_per_mol": -4, "log10_of_the_prefactor_of_exp(−ΔH/RT)_per_s": 1.4}}, "400 °C": {"log10_of_the_rate_per_s": {"ωB97M-V": 1.8, "PBE0-D3(BJ)": 2.5, "r²SCAN-D4": 2.6, "ωB97M(2)": 1.6}, "spread_across_methods_in_powers_of_ten": 1.0, "in_ωB97M-V": {"set_by": "the saddle", "ΔH_kJ_per_mol": -3, "log10_of_the_prefactor_of_exp(−ΔH/RT)_per_s": 1.5}}}, "species": [{"species": "Ga(NEt2)3", "name": "tris(diethylamido)gallium", "formula": "C12H30GaN3", "spin": "singlet", "starts_relaxed": {"by the learned potential": 48, "by DFT, until clearly higher": 2}, "in_PBE0-D3(BJ)": {"bonds_to_the_centre": [{"ligand": "NEt2", "count": 3, "distances_Å": {"Ga–N": 1.827}, "bond_order": 0.91, "relaxed_force_constant_N_per_m": 324, "ligand's_intrinsic_charge_e": -0.29}], "angles_degrees": {"N–Ga–N": [115, 121, 125]}, "centre's_charge_e": {"intrinsic": 0.87, "Bader": 1.65}, "dipole_moment_D": 0.36, "highest_filled_level_eV": -5.63, "orbital_gap_eV": 5.41, "zero_point_energy_kJ_per_mol": 1093.7, "entropy_at_298_K_J_per_mol_K": 658, "strongest_harmonic_infrared_bands_[cm⁻¹,km/mol]": [[1217, 198], [2950, 243], [2975, 225], [3114, 161], [3123, 208]], "atoms_Å": "Ga 0.000 0.000 0.000; C -2.779 -0.200 -1.679; C -2.862 0.324 -0.259; N -1.601 0.856 0.207; C -1.704 1.943 1.153; C -2.203 1.537 2.533; H -2.492 0.599 -2.365; H -3.740 -0.607 -2.002; H -2.038 -0.998 -1.762; H -3.603 1.134 -0.224; H -3.261 -0.469 0.394; H -0.721 2.412 1.258; H -2.371 2.716 0.745; H -2.277 2.404 3.194; H -1.522 0.815 2.991; H -3.192 1.076 2.477; C 0.870 2.823 -1.327; C 1.704 2.350 -0.154; N 1.571 0.933 0.094; C 2.693 0.333 0.779; C 2.855 0.772 2.229; H 1.004 3.894 -1.490; H 1.162 2.297 -2.239; H -0.193 2.640 -1.158; H 1.458 2.961 0.730; H 2.762 2.555 -0.367; H 2.580 -0.754 0.751; H 3.619 0.566 0.231; H 1.965 0.511 2.808; H 3.000 1.851 2.306; H 3.718 0.285 2.690; C 0.639 -2.559 -2.632; C 1.182 -2.264 -1.240; N 0.193 -1.795 -0.296; C -0.787 -2.777 0.105; C -1.296 -2.543 1.515; H 0.216 -1.656 -3.078; H -0.146 -3.318 -2.600; H 1.431 -2.926 -3.289; H 1.658 -3.173 -0.843; H 1.971 -1.511 -1.321; H -1.648 -2.832 -0.581; H -0.312 -3.766 0.061; H -2.043 -3.291 1.790; H -0.473 -2.593 2.231; H -1.765 -1.560 1.607"}}, {"species": "NH3", "name": "ammonia", "formula": "H3N", "smiles": "N", "spin": "singlet"}, {"species": "Ga(NH2)(NEt2)2", "name": "amidobis(diethylamido)gallium", "formula": "C8H22GaN3", "spin": "singlet", "starts_relaxed": {"by the learned potential": 48, "by DFT, until clearly higher": 2}, "in_PBE0-D3(BJ)": {"bonds_to_the_centre": [{"ligand": "NH2", "count": 1, "distances_Å": {"Ga–N": 1.822}, "bond_order": 0.96, "relaxed_force_constant_N_per_m": 298, "ligand's_intrinsic_charge_e": -0.34}, {"ligand": "NEt2", "count": 2, "distances_Å": {"Ga–N": 1.815}, "bond_order": 0.93, "relaxed_force_constant_N_per_m": 363, "ligand's_intrinsic_charge_e": -0.3}], "angles_degrees": {"N–Ga–N": [117, 118, 124]}, "centre's_charge_e": {"intrinsic": 0.94, "Bader": 1.67}, "dipole_moment_D": 0.62, "highest_filled_level_eV": -5.71, "orbital_gap_eV": 5.35, "zero_point_energy_kJ_per_mol": 796.0, "entropy_at_298_K_J_per_mol_K": 565, "strongest_harmonic_infrared_bands_[cm⁻¹,km/mol]": [[1051, 122], [1233, 135], [1400, 145], [3040, 108], [3117, 224]], "atoms_Å": "Ga 0.000 0.000 0.000; N -0.666 1.599 -0.563; H -1.602 1.873 -0.311; H -0.070 2.409 -0.601; C 3.213 1.186 -1.365; C 2.660 0.980 0.038; N 1.799 -0.176 0.164; C 2.488 -1.435 0.337; C 2.924 -1.706 1.770; H 3.883 2.049 -1.402; H 3.777 0.312 -1.700; H 2.400 1.350 -2.075; H 2.110 1.876 0.342; H 3.493 0.899 0.749; H 1.845 -2.251 -0.003; H 3.368 -1.469 -0.319; H 3.579 -0.914 2.140; H 3.467 -2.651 1.844; H 2.057 -1.754 2.432; C -0.741 -3.744 -0.214; C -0.862 -2.638 0.825; N -1.187 -1.346 0.266; C -2.591 -1.136 -0.020; C -3.416 -0.741 1.197; H -0.524 -4.706 0.258; H 0.059 -3.519 -0.923; H -1.666 -3.854 -0.784; H -1.619 -2.924 1.567; H 0.075 -2.567 1.383; H -2.689 -0.362 -0.788; H -3.018 -2.044 -0.467; H -3.347 -1.495 1.984; H -3.058 0.204 1.612; H -4.471 -0.625 0.938"}}, {"species": "HNEt2", "name": "diethylamine", "formula": "C4H11N", "smiles": "CCNCC", "spin": "singlet"}], "run_times": ["search over shapes, conformers and spins, with the learned potential OrbMol-v2, 4 runs (4 to 46 atoms): 11 to 947 s each on 4 vCPUs (AMD EPYC, Intel Xeon).", "PBE0-D3(BJ) relaxations and vibrations, in the DFT code, 2 runs (34 to 46 atoms): 323 to 695 s each on 16 vCPUs (AMD EPYC).", "single points in four functionals, with PBE0's charges and bond orders, in the DFT code, 2 runs (34 to 46 atoms): 176 to 351 s each on 16 vCPUs (AMD EPYC).", "PBE0-D3(BJ) relaxations and vibrations, in the DFT code, 2 runs (4 to 16 atoms): 7 to 40 s each on 4 vCPUs (AMD EPYC).", "single points in four functionals, with PBE0's charges and bond orders, in the DFT code, 2 runs (4 to 16 atoms): 15 to 66 s each on 4 vCPUs (AMD EPYC).", "CCSD(T) in a triple-zeta basis, and MP2 in a quadruple-zeta one, in the DFT code, 2 runs (34 to 46 atoms): 53 to 212 s each on one H200.", "CCSD(T) in a triple-zeta basis, and MP2 in a quadruple-zeta one, in the DFT code (4 atoms): 3 s on 4 vCPUs (AMD EPYC).", "CCSD(T) in a triple-zeta basis, and MP2 in a quadruple-zeta one, in the DFT code (16 atoms): 30 s on 16 vCPUs (AMD EPYC).", "search for the saddle point, with the learned potential OrbMol-v2 (50 atoms): 3,327 s on 4 vCPUs (AMD EPYC).", "PBE0-D3(BJ) saddle search and vibrations, in the DFT code (50 atoms): 355 s on 32 vCPUs (AMD EPYC).", "single points in four functionals, with PBE0's charges and bond orders, in the DFT code (50 atoms): 257 s on 32 vCPUs (AMD EPYC)."]}